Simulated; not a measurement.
{"fragment": "CN", "formula": "CN", "face": "MnP-type RhSi(011)", "about": "Part of a network of reactions for the thermal atomic layer deposition of RhSi on itself. The slab was cut from the crystal at rev-vdW-DF2's lattice (a = 5.570, b = 3.107, c = 6.393 Å), and is 7.0 Å thick, with its lowest 50% of atoms held and Si outermost. In rev-vdW-DF2 it had the lowest surface energy of 38 endings of 9 low-index faces that aren't polar, each in its smallest cell, at chemical potentials midway between those of the film's equilibria with its two neighbouring solids. In rev-vdW-DF2's tests of this slab with Cl, CO and an adatom, a finer k-mesh than the energies' moved an energy of adsorption by up to 0.02 eV (1.2%), and more held layers by 0.05 eV (3.8%), where the percentages are of those energies' mean size. The film is taken to be this form of the crystal, though it may grow in another, or be amorphous.", "method": "Plane-wave PAW DFT. rev-vdW-DF2 made the structures and vibrations, from starts that learned potentials proposed, and r²SCAN+rVV10, optB88-vdW and RPBE are single points on those structures. optB88-vdW is close kin to rev-vdW-DF2, so their agreement shows little, and RPBE has no dispersion, so it binds large fragments too weakly. A star marks what is adsorbed. Each fragment is alone in its cell on a clean face, where a film that grows is crowded and rough. Energies are electronic, with no zero-point energy unless they say so. The slab is Rh48Si48, with its lowest 48 atoms held, in a cell of 1.58 nm² by 22.5 Å, with a dipole correction. Its k-mesh is 2×2 shifted for structures and 2×2 shifted for energies, which are extrapolated from a Gaussian smearing of 0.2 eV. Each energy had a search for lower electronic states. rev-vdW-DF2's also tested for a magnet, and the other methods have spin only where it found one. Free molecules and solids were relaxed in rev-vdW-DF2 too, in cells and meshes of their own, and each method has one cutoff for them and the slab. Atoms count as bonded within 1.22 times the sum of their covalent radii plus 0.1 Å, and hollows of different stacking aren't told apart. Wavenumbers are with the slab held still, so by the reduced mass the stretch of a bond to one of its atoms is too low, by up to about half where that atom is much the lighter.", "search": "The learned potential PET-MAD relaxed 40 starts, which were made by docking it at random sites. It then tried 16 changes to the lowest. Another learned potential relaxed 48 more starts. DFT relaxed 5 of the proposed structures.", "known_errors": ["Against 9 binding energies of H, O and small molecules on Ru, Rh and Ir, derived from measurements, the mean absolute error was 0.33 eV (29% of the mean size) in rev-vdW-DF2, 0.49 (43%) in r²SCAN+rVV10, 0.33 (29%) in optB88-vdW and 0.29 (25%) in RPBE. In rev-vdW-DF2, all of them were too strong. RPBE's error is mostly that of NH₃ and two alkanes, which it binds too weakly or not at all. In rev-vdW-DF2, 7 differences between them of over 0.2 eV (0.61 on average) were 25% off, and 100% had the right sign. So rev-vdW-DF2 missed our pass mark (0.2 eV and 25%, with differences under 50% off and 85% right in sign). Trends between faces are barely tested. No measured case had a halogen, a precursor or a large ligand, or was on Mo or a compound.", "A random 75 early fragments were searched again, about three times as hard and from another seed. In rev-vdW-DF2 that found a state over 0.1 eV lower (3% of a mean formation energy) in 6 of them, by at most 0.8 eV. The larger ones among them had had about 50 to 65 starts on PET-MAD, where later ones have 112."], "formation_energy_eV": {"reaction": "CH4(g) + NH3(g) → CN* + 3.5 H2(g)", "rev-vdW-DF2": 2.5, "r²SCAN+rVV10": 2.78, "optB88-vdW": 2.31, "RPBE": 2.7, "range": "0.47 eV, 18% of their mean size (0.47 eV without RPBE)", "signs": "agree"}, "in_rev-vdW-DF2": {"bonded": "C to 1 Si", "bonds_to_the_slab_Å": {"C1–Si(s)": [1.85]}, "own_bonds_Å": {"C1–N2": 1.17}, "bader_charge_e": -0.85, "bader_charges_e": {"C1": 0.27, "N2": -1.12}, "work_function_eV": {"clean": 4.84, "with_it": 5.54}, "largest_move_of_a_slab_atom_Å": 0.21, "poses_and_their_eV_above_it_on_the_structures_mesh": [["C to 1 Si", 0.0], ["C to 1 Rh; N to 1 Si", 0.08], ["N to 1 Si", 0.22], ["C to 1 Rh and 1 Si; N to 1 Si", 0.26]], "structure_Å": "C1 0.00 0.00 2.03; N2 0.18 -0.14 3.17; Si(s) -0.30 0.21 0.21"}, "run_times": ["a search for a fragment's poses with the learned potential PET-MAD (98 atoms): 150 s on 16 vCPUs (AMD EPYC).", "relaxations with a learned potential, and not DFT (98 atoms): 5 s on one shared H100.", "rev-vdW-DF2 relaxation of a slab, 6 runs (96 to 98 atoms): 34 to 309 s each on 16 vCPUs (AMD EPYC, Intel Xeon).", "rev-vdW-DF2 single point on a slab, with a search for lower electronic states, 4 runs (96 to 98 atoms): 20 to 739 s each on 16 vCPUs (AMD EPYC, Intel Xeon).", "r²SCAN+rVV10 single point on a slab, with a search for lower electronic states, 2 runs (96 to 98 atoms): 98 to 424 s each on 16 vCPUs (AMD EPYC, Intel Xeon).", "optB88-vdW single point on a slab, with a search for lower electronic states, 2 runs (96 to 98 atoms): 34 to 43 s each on 16 vCPUs (AMD EPYC).", "RPBE single point on a slab, with a search for lower electronic states, 2 runs (96 to 98 atoms): 19 to 79 s each on 16 vCPUs (AMD EPYC).", "rev-vdW-DF2 force constants of an adsorbate by finite differences in the DFT code (98 atoms): 195 s on 16 vCPUs (AMD EPYC)."]}